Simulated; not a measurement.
{"formula": "MgFePt6", "space_group": "P4/mmm", "property": "magnetic moments under pressure", "method": {"name": "r²SCAN, from cells of slightly less and more volume with the shape and atoms relaxed, at 0 K", "program": "dft", "known_error": "In our tests of r²SCAN on three strongly magnetic metals, the net moment's fall with pressure was within 12% of the measured one in two of them, but three times too small in YFe₂, and in 29 crystals whose d ln m/d ln V was 1 or more, another meta-GGA found no magnetic order in half, and typically differed by a factor of two in the rest."}, "notes": ["The values leave out spin–orbit coupling.", "The remaining notes are on the crystal's structure and ground state.", "r²SCAN can give a metal moments that are too large, or that the real one lacks, and can choose the wrong order."], "structure": {"cell": {"a": 3.91, "c": 7.801}, "sites": [["Mg", "1a", 0, 0, 0], ["Fe", "1b", 0, 0, 0.5], ["Pt", "1c", 0.5, 0.5, 0], ["Pt", "1d", 0.5, 0.5, 0.5], ["Pt", "4i", 0, 0.5, 0.2563]], "relaxed_in": "r²SCAN", "starting_structure": "a calculated one from the Open Quantum Materials Database"}, "values": {"log_moment_slope_with_log_volume": 0.78, "hydrostatic_bulk_modulus_GPa": 225}, "ground_state": {"method": "r²SCAN", "program": "dft", "energy_above_hull_meV_per_atom": 0, "magnetic_order": "ferromagnetic"}, "notes_on_the_results": {"notes": ["With 2% less and more volume (steps of 0.02 in ln V), and the shape and atoms relaxed, in the same magnetic order, the pressure changes by +4.72 and −4.26 GPa, which is a bulk modulus of 225 GPa. Each 1% of volume changes a by 0.34% and c by 0.32%.", "The integral of the spin density's size, which is 0.67 μB per atom, changes by −1.58% when squeezed and by +1.54% when stretched, so d ln m/d ln V is 0.78. The net moment changes by −0.066 and +0.062 μB per formula unit."]}, "run_times": {"this_property": ["r²SCAN relaxation in a fixed cell, 3 runs (8 atoms, 810 k-points, spin-polarised): from 24 s (2 steps) to 35 s (3 steps) on 4 vCPUs, summing to 89 s.", "r²SCAN relaxation in a fixed cell (8 atoms, 810 k-points, spin-polarised, 3 steps): 16 s on 16 vCPUs (AMD EPYC).", "r²SCAN relaxation in a fixed cell, 3 runs (8 atoms, 810 k-points, spin-polarised): from 3 s (1 step) to 4 s (3 steps) on one H100 GPU, summing to 11 s.", "Together these used 10 vCPU-minutes and 11 s of an H100."]}}